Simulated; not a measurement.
{"formula": "Zr2Ni2Sn", "space_group": "P4/mbm", "property": "electric field gradients and quadrupole couplings", "method": {"name": "r²SCAN", "program": "our DFT code", "known_error": "In our tests on 74 crystals, 83 quadrupole couplings of various elements lay typically 10% from the measured ones, and within 25% four times in five, though small ones can be far off."}, "notes": ["The gradients are for atoms at rest. Vzz is the tensor's principal value of largest size. A coupling is the size of eQVzz/h, for the isotope's tabulated quadrupole moment Q (Stone, IAEA, INDC(NDS)-0833, 2021).", "Spin–orbit coupling is left out, which can move the gradients at and beside Sn. In our tests it moved some heavy elements' by next to nothing, and Bi's in Bi₂Se₃ by over half.", "The gradient at Ni is less sure than the known error says. In our repeats of gradients over 0.3 × 10²¹ V/m² that passed our other checks, our DFT code's and VASP's sizes differed by over a quarter at 17 of 48 sites of Ni and 12 of 44 of Ir, against 4% of all others.", "The remaining notes are on the crystal's structure and ground state.", "A real form can lie above another if it is made at high pressure or temperature. DFT can also misrank two forms, as r²SCAN puts rutile above anatase, and hcp Co above bcc."], "caution": "Some of these results are doubtful; see the notes after them.", "values": {"sites": {"Zr": {"Vzz_1e21_V_per_m2": 7.14, "asymmetry": 0.84, "isotope": "91Zr", "quadrupole_coupling_size_MHz": 30.4, "highest_NQR_line_MHz": 8.25}, "Ni": {"Vzz_1e21_V_per_m2": -3.39, "asymmetry": 0.73, "Vzz_axis": "at right angles to c (towards a neighbouring Ni)", "isotope": "61Ni", "quadrupole_coupling_size_MHz": 13.3, "highest_NQR_line_MHz": 7.22}, "Sn": {"Vzz_1e21_V_per_m2": 10.4, "asymmetry": 0.0}}}, "structure": {"cell": {"a": 7.076, "c": 3.411}, "sites": [["Zr", "4g", 0.1693, 0.6693, 0], ["Ni", "4h", 0.3752, 0.8752, 0.5], ["Sn", "2b", 0, 0, 0.5]], "relaxed_in": "r²SCAN", "starting_structure": "a measured one from the Crystallography Open Database"}, "ground_state": {"method": "r²SCAN", "program": "our DFT code", "energy_above_hull_meV_per_atom": 46, "magnetic_order": "none"}, "notes_on_the_results": {"notes": ["By Löwdin's projections, Ni's d orbitals hold 8.84 electrons, and dxy + dx²−y² − (dxz + dyz)/2 − dz² is +0.01, with z along the axis of Vzz. These counts move charge from anions to cations, so they compare only between sites with like neighbours, and to about 0.03 electron. A positive imbalance makes Vzz more positive, but uneven p orbitals, which aren't counted, often outweigh it.", "At Zr and Sn, a coarser mesh of k-points may change the gradient by up to a quarter, or by 0.04 × 10²¹ V/m² where it is small.", "Where the asymmetry is near 1, Vzz's sign and axis say little.", "The remaining notes are on the crystal's structure and ground state.", "Another structure of this formula, one from the Materials Project in space group P4_2/mnm, lies 9 meV per atom below the crystal."]}, "run_times": {"this_property": ["Our DFT code, r²SCAN single point with electric field gradients (10 atoms, 2,176 k-points): 19 s on 16 vCPUs (AMD EPYC).", "Our DFT code, r²SCAN single point with electric field gradients (10 atoms, 1,078 k-points): 29 s on 4 vCPUs (AMD EPYC).", "Our DFT code, r²SCAN single point (10 atoms, 500 k-points): 23 s on 4 vCPUs (AMD EPYC).", "Together these used 8.5 vCPU-minutes."]}}